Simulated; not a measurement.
{"title": "Si₂H₆(g) → Si₂H₅* + H*, at the two atoms of one dimer (bare Ge and bare P) on Ge(001)-2×1", "sort": "dissociative adsorption", "process": "epitaxy on Ge from the vapour, or its doping, pretreatment or contamination", "equation": "Si₂H₆(g) → Si₂H₅* + H*", "surface": "Ge(001)-2×1: rows of dimers, eight to a cell. It is clean. The site is the two atoms of one dimer (Ge and P), which are bare. In the equation, * marks a group on the surface.", "molecules": ["disilane"], "series": [{"series": "dissociative adsorption, as the site's atoms change (reaction: Si₂H₆(g) → Si₂H₅* + H*; crystal: Ge; face: (001)-2×1; cover of the other sites: none; site: the two atoms of one dimer)", "what_changes": "the site's atoms", "here": "at the two atoms of one dimer (bare Ge and bare P)"}, {"series": "dissociative adsorption, as the reaction changes (crystal: Ge; face: (001)-2×1; cover of the other sites: none; at the two atoms of one dimer (bare Ge and bare P))", "what_changes": "the reaction", "here": "Si₂H₆(g) → Si₂H₅* + H*"}], "method": {"slab": "The slab has 7 atomic layers, and was built at the bulk's r²SCAN+rVV10 lattice constants. Its lowest two layers are held, as is the underside's ending of H. The top's reconstruction and cover were chosen, and weren't tested against others. For this record DFT relaxed all but the 64 held atoms of the slab's 144 (Ge₁₁₁PH₃₂), in a periodic cell of 16.00 by 16.00 Å at 90° (2.56 nm²) that is 27.5 Å high.", "dft": "Plane-wave PAW DFT in our DFT code, with a cutoff of 510 eV (around which the plane waves fade out), the single k-point (0.25, 0.25), Gaussian smearing of 0.02 eV and a dipole correction. Each gas is one molecule in a box, at the same cutoff. Structures were converged on r²SCAN+rVV10's own forces, to 0.03 eV/Å unless a doubt says otherwise, by our optimiser, in which a learned potential only chooses the next point. Each energy is then a single point with a search for lower electronic states, magnetic ones included. The values in HSE06-D3(BJ), rev-vdW-DF2 and RPBE are such single points on r²SCAN+rVV10's structures, and not those methods' own minima or saddles. RPBE has no dispersion term, so can put a state that dispersion binds, as it does a large adsorbed molecule, far too high.", "search": "Paths were searched with the potential PET-MAD (PET-MAD-S 1.6, learned from r²SCAN without spin), with D3(BJ) added. From 2 choices of reacting atoms it relaxed 221 poses with the bonds half made, tried to climb from 32 of them to saddles, and drove the bonds from 20 other starts, and found 23 paths, repeats included. The choices were of these sorts: Si₂H₅ goes to the Ge atom and H to the P atom; Si₂H₅ goes to the P atom and H to the Ge atom. Some of those tries were on this slab with its other bare atoms of group IV capped by H, since the potential can let them catch the fragments. A saddle from there was only a first guess on the bare slab. 3 of the lowest paths were then tried in DFT. The record gives one that runs downhill from the gas if there is one, and otherwise the lowest, preferring those without side reactions. Each saddle has a negative curvature in DFT, and was followed down on both sides. A lower path, or another reaction altogether, may exist. Any barrier between the gas and the path's start wasn't searched for in DFT.", "zero_point_terms": "They are harmonic, from the vibrations of 14 atoms at and around the reacting bonds, with all the others held. Each is for r²SCAN+rVV10's own states, and needn't suit a method whose value is between others."}, "known_errors": ["This sort of step missed our check against measurements. Against 3 measured activation energies of hydrides' and HCl's sticking on Si(001) and Ge(001), with zero-point terms added and the lowest of our mechanisms for each, r²SCAN+rVV10 was off by 0.33 eV on average (98% of their mean size), and too low in each. On the same structures the error was 0.26 eV (77%) in HSE06-D3(BJ), 0.21 eV (62%) in rev-vdW-DF2, 0.19 eV (57%) in RPBE. An apparent activation energy of sticking is only a rough measure of the saddle's energy from the gas.", "In 94 random steps of this kind, a second search with two to four times the tries found a path more than 0.1 eV lower, or one with no barrier, in 6, where barriers averaged 1.0 eV. Six slower ones hadn't ended, and neither search can find a mechanism that wasn't among its routes.", "On our structures, mostly of non-metals, VASP's single points repeated 133 of r²SCAN+rVV10's barriers to 0.008 eV on average (1% of their mean size), and 159 reaction energies to 0.012 eV (1%). A finer k-mesh moved such values by under 0.01 eV on average (under 1%), and by 0.17 eV at most.", "Energies are electronic ones, extrapolated to no smearing, with no zero-point, thermal or entropy terms and no spin–orbit coupling. They hold for this slab and coverage, and the slab's size wasn't varied for this case."], "reacting_bonds": {"site_and_mechanism": "Si₂H₅ goes to the P atom and H to the Ge atom", "bonds_to_form": ["Si146–P12", "H147–Ge11"], "bonds_to_break": ["Si146–H147"]}, "outcome": "One saddle was found on the path.", "values": [{"quantity": "barrier", "definition": "The energy of the saddle less that of the adsorbed complex. The path itself starts 0.07 eV above the latter, and no barrier between those two was calculated.", "eV": {"r²SCAN+rVV10": 0.42, "HSE06-D3(BJ)": 0.42, "rev-vdW-DF2": 0.43, "RPBE": 0.48}, "agreement": "The slab's 3 methods with dispersion span 0.01 eV, or 2% of r²SCAN+rVV10's value.", "zero_point_term_to_add_eV": {"r²SCAN+rVV10": -0.04}}, {"quantity": "saddle's energy from the gas", "definition": "The energy of the saddle less that of the reactants apart. It's negative where the saddle lies below the gas's level.", "eV": {"r²SCAN+rVV10": -0.1, "HSE06-D3(BJ)": -0.29, "rev-vdW-DF2": 0.0, "RPBE": 0.59}, "agreement": "The slab's 3 methods with dispersion span 0.29 eV. RPBE, without dispersion, has the opposite sign to r²SCAN+rVV10.", "zero_point_term_to_add_eV": {"r²SCAN+rVV10": -0.02}}, {"quantity": "reverse barrier", "definition": "The energy of the saddle less that of the path's end.", "eV": {"r²SCAN+rVV10": 1.4, "HSE06-D3(BJ)": 1.49, "rev-vdW-DF2": 1.28, "RPBE": 1.2}, "agreement": "The slab's 3 methods with dispersion span 0.21 eV, or 15% of r²SCAN+rVV10's value.", "zero_point_term_to_add_eV": {"r²SCAN+rVV10": -0.04}}, {"quantity": "largest rise", "definition": "Each method's own largest rise from one state to a later one, between the reactants and the products, among the states that it calculated. In r²SCAN+rVV10 it's from the adsorbed complex to the saddle.", "eV": {"r²SCAN+rVV10": 0.42, "HSE06-D3(BJ)": 0.42, "rev-vdW-DF2": 0.43, "RPBE": 0.59}, "agreement": "The slab's 3 methods with dispersion span 0.01 eV, or 2% of r²SCAN+rVV10's value.", "zero_point_term_to_add_eV": {"r²SCAN+rVV10": -0.04}}, {"quantity": "adsorption energy", "definition": "The energy of the adsorbed complex less that of the reactants apart. It's negative where the gas binds, before it reacts. Only places near the reacting sites were searched.", "eV": {"r²SCAN+rVV10": -0.52, "HSE06-D3(BJ)": -0.71, "rev-vdW-DF2": -0.43, "RPBE": 0.11}, "agreement": "The slab's 3 methods with dispersion agree on the sign, and span 0.28 eV, or 54% of r²SCAN+rVV10's value. RPBE, without dispersion, has the opposite sign to r²SCAN+rVV10.", "zero_point_term_to_add_eV": {"r²SCAN+rVV10": 0.02}}, {"quantity": "reaction energy", "definition": "The energy of the path's end less that of the reactants apart. It's negative where the step releases energy. The product is the minimum in which this path ends, and may not be the lowest.", "eV": {"r²SCAN+rVV10": -1.5, "HSE06-D3(BJ)": -1.78, "rev-vdW-DF2": -1.28, "RPBE": -0.61}, "agreement": "The slab's 3 methods with dispersion agree on the sign, and span 0.50 eV, or 33% of r²SCAN+rVV10's value. RPBE, without dispersion, has the same sign as r²SCAN+rVV10.", "zero_point_term_to_add_eV": {"r²SCAN+rVV10": 0.03}}], "rate_constants": {"about": "log₁₀ of rates in s⁻¹ over one saddle at one site, by harmonic transition-state theory. Each takes its method's energies, and r²SCAN+rVV10's quantum vibrations of the atoms that the zero-point terms cover, with those under 50 cm⁻¹ raised to that. The spread is that of the methods with dispersion. It isn't the whole error, since tunnelling, other paths, anharmonic motion and the other atoms' entropy are left out. None is given where a barrier is too low for the theory, or from a molecule that the method binds by under 3kT. They haven't been checked against measurements, and aren't rates of growth or etching.", "tables": [{"of": "From the gas over the saddle. It's for a free site and an ideal gas at 1 Torr, and holds while adsorbed molecules mostly desorb again. None is given where they would mostly fill the site.", "rates": [{"celsius": 300, "log10_per_second": {"r²SCAN+rVV10": 1.7, "HSE06-D3(BJ)": 3.4, "rev-vdW-DF2": 0.8, "RPBE": -4.3}, "spread_in_decades": 2.6}, {"celsius": 400, "log10_per_second": {"r²SCAN+rVV10": 1.7, "HSE06-D3(BJ)": 3.1, "rev-vdW-DF2": 0.9, "RPBE": -3.5}, "spread_in_decades": 2.2}, {"celsius": 500, "log10_per_second": {"r²SCAN+rVV10": 1.6, "HSE06-D3(BJ)": 2.9, "rev-vdW-DF2": 1.0, "RPBE": -2.9}, "spread_in_decades": 1.9}]}, {"of": "From the adsorbed complex over the saddle. The molecule can desorb instead, so this doesn't rank gases by how readily they react.", "rates": [{"celsius": 300, "log10_per_second": {"r²SCAN+rVV10": 8.4, "HSE06-D3(BJ)": 8.4, "rev-vdW-DF2": 8.3, "RPBE": null}, "spread_in_decades": 0.1}, {"celsius": 400, "log10_per_second": {"r²SCAN+rVV10": 8.9, "HSE06-D3(BJ)": 8.9, "rev-vdW-DF2": 8.8, "RPBE": null}, "spread_in_decades": 0.1}, {"celsius": 500, "log10_per_second": {"r²SCAN+rVV10": 9.3, "HSE06-D3(BJ)": 9.3, "rev-vdW-DF2": 9.2, "RPBE": null}, "spread_in_decades": 0.1}]}, {"of": "Backwards from the path's end over the saddle.", "rates": [{"celsius": 300, "log10_per_second": {"r²SCAN+rVV10": 0.7, "HSE06-D3(BJ)": -0.1, "rev-vdW-DF2": 1.8, "RPBE": 2.4}, "spread_in_decades": 1.9}, {"celsius": 400, "log10_per_second": {"r²SCAN+rVV10": 2.5, "HSE06-D3(BJ)": 1.8, "rev-vdW-DF2": 3.4, "RPBE": 4.0}, "spread_in_decades": 1.6}, {"celsius": 500, "log10_per_second": {"r²SCAN+rVV10": 3.8, "HSE06-D3(BJ)": 3.3, "rev-vdW-DF2": 4.6, "RPBE": 5.1}, "spread_in_decades": 1.3}]}]}, "notes": ["HSE06-D3(BJ)'s values are less sure, since the program warned of the surface before the step and the adsorbed complex (gap may close, dispersion reference change)."], "states": {"about": "All of these are r²SCAN+rVV10's, unless a key names another method. An atom's number is its place in the cell, and a bonded neighbour is any atom within about 1.3 times the sum of the covalent radii, which at a saddle can be a mere contact. Energies count from the surface before the step, with any arriving gas far away. An imaginary wavenumber is from DFT's curvature along a direction that the optimiser's model gave, so its size is a lower limit. Stiff vibrations are the harmonic ones above 1300 cm⁻¹, of the atoms around the reacting bonds alone. Bader's charges are left out where their basins were doubtful, and on a slab with covalent bonds between like atoms, where their signs can mislead. Löwdin's are on another scale, and are too positive by the electrons that their orbitals miss, as their mean shows. Atoms' moments are Hirshfeld's. A slab's gap and edges are those of the whole thin slab at its k-points, surface states and underside included, so they aren't the material's own. Those points omit Γ, so they can overstate even the slab's gap, and serve only to compare states. Where a molecule has no bound empty level, its LUMO is a state of its box. The dipole is the whole cell's, and is positive where its positive end is on top.", "in_order": [{"state": "the surface before the step", "is": "a minimum", "bonded_neighbours_Å": {"Ge11": "P12 2.35, Ge23 2.44, Ge27 2.44", "P12": "Ge11 2.35, Ge28 2.39, Ge24 2.39"}, "loewdin_charges_e": {"Ge11": 0.17, "P12": -0.09, "mean of all atoms": 0.03}, "moments_muB": {"cell": 1.0, "Ge11": 0.24, "Ge8": 0.16, "Ge16": 0.16}, "gap_eV": {"r²SCAN+rVV10": 0.25, "HSE06-D3(BJ)": 0.4}, "band_edges_from_the_vacuum_eV": {"r²SCAN+rVV10": {"highest_filled": -4.67, "lowest_empty": -4.42}, "HSE06-D3(BJ)": {"highest_filled": -4.57, "lowest_empty": -4.17}}, "dipole_e_Å": -0.16}, {"state": "the arriving gas", "is": "a molecule of Si₂H₆", "lengths_Å": {"Si146–H147": 1.48}, "stiff_vibrations_per_cm": [2209, 2214, 2215, 2216, 2224, 2225], "bonded_neighbours_Å": {"Si146": "H149 1.48, H148 1.48, H147 1.48, Si145 2.34", "H147": "Si146 1.48"}, "loewdin_charges_e": {"Si146": 0.4, "H147": -0.07, "mean of all atoms": 0.05}, "homo_lumo_gap_eV": {"r²SCAN+rVV10": 7.19, "HSE06-D3(BJ)": 7.45}}, {"state": "the adsorbed complex", "is": "a minimum off the path, the lowest that was found with the gas whole, which may lie at another site", "energy_eV": -0.52, "lengths_Å": {"Si146–H147": 1.48, "H151–Ge8": 1.95, "Si145–Ge8": 3.21}, "stiff_vibrations_per_cm": [1853, 2206, 2212, 2217, 2231, 2235], "bonded_neighbours_Å": {"Ge8": "H151 1.95, Ge20 2.48, Ge24 2.49, Ge7 2.56", "Si145": "H152 1.48, H150 1.48, H151 1.54, Si146 2.34", "Si146": "H149 1.48, H147 1.48, H148 1.49, Si145 2.34", "H147": "Si146 1.48", "H151": "Si145 1.54, Ge8 1.95"}, "loewdin_charges_e": {"Ge8": 0.18, "Si145": 0.46, "Si146": 0.41, "H147": -0.07, "H151": -0.08, "mean of all atoms": 0.03}, "moments_muB": {"cell": 1.0, "Ge11": 0.5}, "gap_eV": {"r²SCAN+rVV10": 0.45, "HSE06-D3(BJ)": 0.77}, "dipole_e_Å": 0.14, "other_bonds_since_the_reactants": "Ge8–H151 formed"}, {"state": "the path's start", "is": "a minimum", "energy_eV": -0.45, "lengths_Å": {"Si146–P12": 3.45, "H147–Ge11": 1.99, "Si146–H147": 1.54}}, {"state": "the saddle", "is": "a saddle", "energy_eV": -0.1, "lengths_Å": {"Si146–P12": 2.67, "H147–Ge11": 1.71, "Si146–H147": 1.7}, "angles_deg": {"H147–Si146–P12": 75, "Si146–H147–Ge11": 128}, "imaginary_wavenumber_per_cm": 170, "stiff_vibrations_per_cm": [1506, 1928, 2098, 2201, 2214, 2223], "bonded_neighbours_Å": {"Ge11": "H147 1.71, P12 2.41, Ge23 2.47, Ge27 2.49", "P12": "Ge24 2.37, Ge11 2.41, Ge28 2.41, Si146 2.67", "Si146": "H149 1.48, H148 1.50, H147 1.70, Si145 2.35, P12 2.67", "H147": "Si146 1.70, Ge11 1.71"}, "loewdin_charges_e": {"Ge11": 0.23, "P12": -0.12, "Si146": 0.45, "H147": -0.07, "mean of all atoms": 0.03}, "moments_muB": {"cell": 1.0, "Ge16": 0.55}, "gap_eV": {"r²SCAN+rVV10": 0.45, "HSE06-D3(BJ)": 0.76}, "dipole_e_Å": 0.04}, {"state": "the path's end", "is": "a minimum", "energy_eV": -1.5, "lengths_Å": {"Si146–P12": 2.26, "H147–Ge11": 1.54, "Si146–H147": 3.51}, "stiff_vibrations_per_cm": [1981, 2025, 2193, 2204, 2217, 2224], "bonded_neighbours_Å": {"Ge11": "H147 1.54, P12 2.46, Ge23 2.47, Ge27 2.48", "P12": "Si146 2.26, Ge24 2.39, Ge28 2.43, Ge11 2.46", "Si146": "H148 1.48, H149 1.49, P12 2.26, Si145 2.35", "H147": "Ge11 1.54"}, "loewdin_charges_e": {"Ge11": 0.15, "P12": 0.02, "Si146": 0.38, "H147": -0.03, "mean of all atoms": 0.03}, "moments_muB": {"cell": 1.0, "Ge16": 0.55}, "gap_eV": {"r²SCAN+rVV10": 0.48, "HSE06-D3(BJ)": 0.8}, "dipole_e_Å": 0.12}]}, "structures": {"about": "Positions in Å of the reacting groups and the atoms that hold them, with the vacuum along +z. The slab is periodic in its plane, so two bonded atoms may be printed a cell apart. The minima and saddles are r²SCAN+rVV10's.", "the path's start": "Ge11 8.95 8.00 14.87; P12 11.30 8.01 15.28; Ge23 8.14 5.81 14.07; Ge24 11.88 6.10 14.00; Ge27 8.14 10.21 14.12; Ge28 11.86 9.98 14.04; Si145 10.96 6.52 18.50; Si146 9.28 8.10 18.08; H147 8.53 7.72 16.79; H148 8.21 8.13 19.11; H149 9.79 9.47 17.85; H150 11.15 5.61 17.34; H151 12.23 7.23 18.79; H152 10.57 5.71 19.67", "the saddle": "Ge11 8.86 7.99 14.95; P12 11.27 7.97 15.17; Ge23 8.13 5.81 14.04; Ge24 11.86 6.05 13.91; Ge27 8.14 10.22 14.13; Ge28 11.88 10.01 14.04; Si145 11.90 5.92 17.88; Si146 10.30 7.62 17.63; H147 8.93 7.81 16.65; H148 9.27 7.32 18.67; H149 10.85 8.96 17.97; H150 11.65 4.76 16.92; H151 13.25 6.43 17.55; H152 11.86 5.30 19.23", "the path's end": "Ge11 8.75 7.99 15.18; P12 11.21 7.99 15.06; Ge23 8.14 5.86 14.09; Ge24 11.85 6.00 13.90; Ge27 8.15 10.15 14.13; Ge28 11.86 10.08 14.01; Si145 12.76 5.56 17.47; Si146 12.08 7.78 17.13; H147 8.60 7.95 16.72; H148 11.09 8.22 18.14; H149 13.28 8.65 17.20; H150 11.68 4.59 17.04; H151 13.96 5.26 16.64; H152 13.05 5.28 18.90"}, "run_times": ["relaxations with the learned potential PET-MAD and D3(BJ) (144 atoms): 40 s on 8 vCPUs (AMD EPYC).", "a run of our DFT code that needed more memory (144 atoms): 1,071 s on 16 vCPUs (Intel Xeon).", "r²SCAN+rVV10 relaxation in our DFT code, with the learned potential PET-MAD choosing the steps (144 atoms): 267 s on 32 vCPUs (AMD EPYC).", "r²SCAN+rVV10 single point in our DFT code, with a search for lower electronic states, 9 runs (144 to 152 atoms): 416 to 1,282 s each on 16 vCPUs (AMD EPYC, Intel Xeon).", "r²SCAN+rVV10 relaxation in our DFT code, with the learned potential PET-MAD choosing the steps, 5 runs (144 to 152 atoms): 626 to 1,953 s each on 16 vCPUs (AMD EPYC, Intel Xeon).", "search for the step's paths with the learned potential PET-MAD and D3(BJ), 2 runs (152 to 166 atoms): 2,315 to 2,668 s each on 16 vCPUs (AMD EPYC, Intel Xeon).", "r²SCAN+rVV10 relaxation of a molecule in our DFT code, with the learned potential PET-MAD choosing the steps (8 atoms): 16 s on 8 vCPUs (AMD EPYC).", "r²SCAN+rVV10 single point of a molecule in our DFT code, with a search for lower electronic states (8 atoms): 25 s on 8 vCPUs (AMD EPYC).", "r²SCAN+rVV10 search for saddles and their ends in our DFT code, with the learned potential PET-MAD choosing the steps (152 atoms): 14,759 s on 16 vCPUs (Intel Xeon).", "rev-vdW-DF2 single point of a molecule in our DFT code, with a search for lower electronic states (8 atoms): 11 s on 8 vCPUs (AMD EPYC).", "RPBE single point of a molecule in our DFT code, with a search for lower electronic states (8 atoms): 6 s on 8 vCPUs (AMD EPYC).", "HSE06-D3(BJ) single point of a molecule in our DFT code, with a search for lower electronic states (8 atoms): 13 s on 8 vCPUs (AMD EPYC).", "rev-vdW-DF2 single point in our DFT code, with a search for lower electronic states (144 atoms): 468 s on 16 vCPUs (AMD EPYC).", "RPBE single point in our DFT code, with a search for lower electronic states (144 atoms): 399 s on 16 vCPUs (AMD EPYC).", "HSE06-D3(BJ) single point in our DFT code, with a search for lower electronic states (144 atoms): 44 s on one H100.", "rev-vdW-DF2 single points on 3 structures in our DFT code, with a search for lower electronic states (152 atoms): 868 s on 16 vCPUs (AMD EPYC).", "RPBE single points on 3 structures in our DFT code, with a search for lower electronic states (152 atoms): 1,365 s on 16 vCPUs (Intel Xeon).", "HSE06-D3(BJ) single points on 3 structures in our DFT code, with a search for lower electronic states (152 atoms): 154 s on one H100.", "r²SCAN+rVV10 force constants by finite differences in our DFT code, 4 runs (144 to 152 atoms): 2,144 to 6,378 s each on 16 vCPUs (AMD EPYC).", "r²SCAN+rVV10 force constants by finite differences in our DFT code (8 atoms): 80 s on 8 vCPUs (AMD EPYC)."]}